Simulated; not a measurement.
{"formula": "BaSi(PO4)2", "space_group": "R-3m", "property": "effective masses", "method": {"name": "r²SCAN without spin–orbit coupling or phonons, as the bare bands' conductivity masses, averaged over each edge's carriers at 300 K", "program": "The DFT code and BoltzTraP2 26.3.1", "known_error": "In our tests against HSE06 with spin–orbit coupling, r²SCAN's mean masses were 8% off for the electrons of 12 semiconductors and 13% off for the holes of nine, which were mostly too light."}, "notes": ["A carrier's mass is the harmonic mean over directions.", "The distance to the next band is the least at one k-point, among the states within 0.1 eV of the edge.", "Coordinates of k are in the reciprocal axes of the conventional cell.", "The remaining notes are on the crystal's structure and ground state.", "The gap in r²SCAN is typically 20 to 30% too narrow, by our tests."], "caution": "The crystal's structure or ground state is in some doubt; see the notes after the results.", "structure": {"cell": {"a": 4.927, "c": 22.18}, "sites": [["Ba", "3a", 0, 0, 0], ["Si", "3b", 0, 0, 0.5], ["P", "6c", 0, 0, 0.2356], ["O", "6c", 0, 0, 0.3041], ["O", "18h", 0.1639, 0.8361, 0.4526]], "relaxed_in": "r²SCAN", "starting_structure": "a calculated one from the Alexandria database"}, "values": {"electron_mass_mₑ": 0.7, "electron_masses_by_direction_mₑ": {"in the ab plane": 0.78, "along c": 0.57}, "electron_density_of_states_mass_mₑ": 0.68, "effective_density_of_conduction_states_at_300_K_per_cm3": 1.4e+19, "conduction_bottom_at": "Γ", "distance_to_the_next_conduction_band_eV": 1.17, "hole_mass_mₑ": 2.5, "hole_masses_by_direction_mₑ": {"in the ab plane": 2.1, "along c": 4.3}, "hole_density_of_states_mass_mₑ": 8.9, "effective_density_of_valence_states_at_300_K_per_cm3": 6.6e+20, "valence_top_at": "zone-boundary point k = (0, 0, 1.5)", "distance_to_the_next_valence_band_eV": 0.0}, "ground_state": {"method": "r²SCAN", "program": "dft", "energy_above_hull_meV_per_atom": 106, "magnetic_order": "none"}, "notes_on_the_results": {"notes": ["The valence band comes within 0.02 eV of its top at Γ too.", "Two bands meet at the valence top, to within 5 meV.", "The remaining notes are on the crystal's structure and ground state.", "The crystal lies 106 meV per atom above another structure of this formula, one from OQMD in space group C2/m."]}, "run_times": {"this_property": ["r²SCAN single point with band energies, 2 runs (12 atoms, 64 k-points): 6 s (bands at 22 k-points) and 10 s (bands at 48 k-points) on 4 vCPUs (AMD EPYC).", "r²SCAN single point with band energies, 4 runs (12 atoms, 64 k-points): from 9 s (bands at 251 k-points) to 18 s (bands at 320 k-points) on 16 vCPUs (AMD EPYC), summing to 52 s.", "BoltzTraP2, band interpolation and Boltzmann transport (12 atoms, 4 bands, 562 irreducible k-points): 22 s on 4 vCPUs (Intel Xeon).", "Together these used 16 vCPU-minutes."]}}